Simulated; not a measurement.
{"formula": "Sr2Ru7B8", "space_group": "P4_2/m", "property": "plasma frequency and Fermi velocity", "method": {"name": "r²SCAN", "program": "The DFT code and BoltzTraP2 26.3.1", "known_error": "In our tests on 28 metals, its plasma frequencies missed the measured ones by 13% in the median and were mostly too high, most of all in the magnets Fe and FeSn, at 1.7 and 2.6 times the measured."}, "notes": ["BoltzTraP2 interpolated the bands from 510 irreducible k-points. The sums over the Fermi surface are at 300 K, without spin–orbit coupling. The plasma frequency is Drude's, unscreened. All electrons are taken to have one mean free path λ, which isn't calculated. Correlations that make electrons heavier are left out."], "structure": {"cell": {"a": 6.437, "c": 10.168}, "sites": [["Sr", "4j", 0.1091, 0.268, 0], ["Ru", "2e", 0, 0, 0.25], ["Ru", "4j", 0.4064, 0.7133, 0], ["Ru", "8k", 0.2062, 0.6049, 0.2565], ["B", "4h", 0.5, 0.5, 0.1587], ["B", "4i", 0, 0.5, 0.4115], ["B", "8k", 0.1029, 0.276, 0.3297]], "relaxed_in": "r²SCAN", "starting_structure": "a measured one from the Crystallography Open Database"}, "values": {"plasma_frequency_eV": 2.01, "rms_fermi_velocity_1e5_m_per_s": 2.6, "resistivity_times_mean_free_path_1e-16_ohm_m2": 34.6, "lowest_plasma_frequency_eV": 1.8, "highest_plasma_frequency_eV": 2.39, "resistivity_times_mean_free_path_along_best_axis_1e-16_ohm_m2": 26.1, "resistivity_times_mean_free_path_along_worst_axis_1e-16_ohm_m2": 41.4}, "ground_state": {"method": "r²SCAN", "program": "dft", "energy_above_hull_meV_per_atom": 0, "magnetic_order": "none"}, "notes_on_the_results": {"notes": ["The plasma frequency is 1.80 eV in the ab plane and 2.39 along c, with a root mean square of 2.01. On their own k-mesh, these sums have 0.28 states per eV and atom at the Fermi level.", "The resistivity times λ is 41.4 × 10⁻¹⁶ Ω m² in the ab plane and 26.1 along c, with a harmonic mean of 34.6."]}, "run_times": {"this_property": ["r²SCAN single point with band energies, 7 runs (34 atoms, 100 k-points): from 18 s (bands at 35 k-points) to 76 s (bands at 510 k-points) on 16 vCPUs (AMD EPYC), summing to 5.7 min.", "BoltzTraP2, band interpolation and Boltzmann transport, 4 runs (34 atoms, 7 bands): from 2 s (35 irreducible k-points) to 3 s (510 irreducible k-points) on 4 vCPUs (Intel Xeon), summing to 9 s.", "Together these used 91 vCPU-minutes."]}}